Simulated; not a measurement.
{"formula": "CuGaAl4Se8", "space_group": "P-42m", "property": "dielectric response", "method": {"name": "r²SCAN perturbation theory, at 0 K", "program": "dft", "known_error": "In our tests against measurements, in r²SCAN, electronic permittivities over 5, in transition metals' compounds, were typically 16% too high (12 crystals), and static ones under 20 in those compounds were 13% off (10, mostly measured at room temperature)."}, "notes": ["In our tests on crystals that have gaps under 1.5 eV and no Pb or Bi, the electronic permittivity was up to 40% off.", "Our six compounds of Cu had electronic permittivities 15 to 38% too high.", "The indices and the reflectance, at normal incidence, hold well below the gap and above the vibrations, and the polarisability is by Clausius and Mossotti's relation. A single permittivity is a mean over directions, and the single index and the reflectance follow from the mean electronic permittivity. The principal indices are listed lowest first, and the birefringence is their spread.", "Tensors have x along a and y in the plane of a and b, and a Born tensor is that of the atom at its site's listed position, with a row for each direction of the field. An element's sites are numbered in the structure's order.", "The listed frequencies are harmonic, at Γ and transverse, with each degenerate set given once. Stability away from Γ wasn't calculated.", "The static permittivity is for a cell that keeps its shape, so it leaves out any part from a piezoelectric strain.", "The remaining notes are on the crystal's structure and ground state.", "r²SCAN puts Cu's and Ag's filled d levels too high, so such a compound's gap is typically 0.6 to 1.1 eV too narrow, and can close."], "caution": "Some of these results are doubtful; see the notes after them.", "structure": {"cell": {"a": 5.458, "c": 11.204}, "sites": [["Cu", "1a", 0, 0, 0], ["Ga", "1b", 0.5, 0.5, 0.5], ["Al", "4m", 0, 0.5, 0.246], ["Se", "4n", 0.2366, 0.2366, 0.382], ["Se", "4n", 0.2573, 0.2573, 0.876]], "relaxed_in": "r²SCAN", "starting_structure": "a calculated one, made by putting other elements into a structure from the Materials Project or the Crystallography Open Database and relaxing it with the learned potential PET-OMat"}, "values": {"static_permittivity": 8.85, "electronic_permittivity": 6.22, "ionic_permittivity": 2.63, "refractive_index": 2.49, "principal_refractive_indices": [2.47, 2.47, 2.544], "birefringence": 0.074, "reflectance_below_the_gap": 0.183, "electronic_polarisability_Å3_per_formula_unit": 50.6, "static_permittivity_tensor": [[8.97, 0, 0], [0, 8.97, 0], [0, 0, 8.63]], "electronic_permittivity_tensor": [[6.1, 0, 0], [0, 6.1, 0], [0, 0, 6.47]], "born_charges_e": [{"site": "Cu", "mean": 0.79, "tensor": [[0.69, 0, 0], [0, 0.69, 0], [0, 0, 0.98]]}, {"site": "Ga", "mean": 2.59, "tensor": [[2.37, 0, 0], [0, 2.37, 0], [0, 0, 3.03]]}, {"site": "Al", "mean": 2.52, "tensor": [[2.74, -0.46, 0], [0.58, 2.67, 0], [0, 0, 2.15]]}, {"site": "Se1", "mean": -1.8, "tensor": [[-1.79, 0.44, -0.42], [0.44, -1.79, -0.42], [-0.27, -0.27, -1.82]]}, {"site": "Se2", "mean": -1.56, "tensor": [[-1.68, 0.7, 0.19], [0.7, -1.68, 0.19], [-0.05, -0.05, -1.33]]}], "infrared_active_frequencies_cm-1": [59, 74, 75, 91, 108, 120, 122, 148, 175, 189, 242, 242, 275, 328, 360, 391, 400], "permittivity_that_each_adds": [0.05, 0.09, 0.09, 0.05, 0.0, 0.04, 0.2, 0.0, 0.11, 0.01, 0.15, 0.17, 0.81, 0.0, 0.59, 0.02, 0.25], "other_optical_frequencies_cm-1": [92, 104, 122, 137, 177, 195, 202, 207, 329, 332, 423], "highest_polar_longitudinal_frequency_cm-1": 424}, "ground_state": {"method": "r²SCAN", "program": "dft", "energy_above_hull_meV_per_atom": 9, "magnetic_order": "none"}, "notes_on_the_results": {"notes": ["The k-mesh may be coarse for the vibrations. It wasn't refined further, since a small error in their forces would change the static permittivity by under 4%.", "The least direct gap is only 1.42 eV in r²SCAN, whose gaps are usually too narrow, so the electronic permittivity and the figures that grow with it may be too large. In our tests r²SCAN's ε∞ was 7% above measurement in GaAs, but 29% in Cu₂O, whose band edge has d states.", "Of the 2.63 that the ions add to the mean permittivity, 0.81 comes from the vibration at 275 cm⁻¹ (kinetic energy 71% Al and 28% Se), 0.59 from that at 360 cm⁻¹ (75% Al and 25% Se) and 0.25 from that at 400 cm⁻¹ (87% Al and 13% Se). The lowest vibration that adds 0.1 or more is at 122 cm⁻¹ (64% Se and 32% Ga), and adds 0.20. The polar vibrations' mean frequency, weighted by what each adds and taken over inverse squares, is 178 cm⁻¹. That leaves out those under 74 cm⁻¹, which together add only 0.05.", "The lowest optical vibration's kinetic energy is 62% Se and 28% Cu, and the highest one's 85% Al and 15% Se."]}, "run_times": {"this_property": ["r²SCAN DFPT Γ-point phonons, permittivity and Born charges with their ground state (14 atoms, 64 k-points, further k-points of its own for the field's response): 87 s on 16 vCPUs (AMD EPYC)."]}}